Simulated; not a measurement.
{"formula": "Y2Rh5CuB2", "space_group": "P4/mbm", "property": "orbital make-up of the electronic states", "method": {"name": "r²SCAN, with Löwdin's projections of the states", "program": "our DFT code", "known_error": "In our tests on 61 crystals, our DFT code and VASP agreed within 0.05 eV on a centre and 1 point on a share nine times in ten, but another choice of orbitals often changes a share by 10 to 60% of itself, and typically moves a centre by 0.1 eV, or by 0.3 for an early metal's d and 0.7 for a metal's p."}, "notes": ["Our DFT code projects the states on free atoms' orbitals, made orthogonal by Löwdin's method, and our own script averages over energy, so counts and shares are approximate.", "A shell's centre is the mean energy of the middle 80% of its filled states, over all its element's atoms, and its marks are the means around their 10% and 90% points. Its count includes its share of the bonds, so a formally empty shell has one too.", "Energies are from the Fermi level, and states are counted down to −12 eV, or −17 for Y 4d and B 2p. A shell may have gaps between its marks, so its centre is a mean and needn't be a level. Weight in a distant band can pull a mark far out, and the centre too.", "Densities of states are of both spins, and are converged to about 5%, except beside narrow peaks and in dips. Those at the Fermi level are averaged over about 0.1 eV, so beside a steep edge they take in its tail.", "The rest of the states lies in shells that aren't named, such as most elements' outer s, or in no orbital, as between the atoms. Most metals' empty p shells aren't projected on, so their neighbours' counts and shares take in part of that weight.", "The d shell of Y is wide enough to take in part of the neighbours' states, so its weight in the filled states and at the Fermi level can be too high."], "structure": {"cell": {"a": 9.393, "c": 3.17}, "sites": [["Y", "4g", 0.176, 0.676, 0], ["Rh", "2c", 0, 0.5, 0.5], ["Rh", "8j", 0.0697, 0.219, 0.5], ["Cu", "2a", 0, 0, 0], ["B", "4g", 0.3758, 0.8758, 0]], "relaxed_in": "r²SCAN", "starting_structure": "a calculated one from the Alexandria database"}, "values": {"filled_shells": {"Y 4d": {"electrons_per_atom": 2.0, "centre_eV": -3.21, "lower_mark_eV": -6.3, "upper_mark_eV": -1.0}, "Rh 4d": {"electrons_per_atom": 8.3, "centre_eV": -2.8, "lower_mark_eV": -5.0, "upper_mark_eV": -1.0}, "Cu 3d": {"electrons_per_atom": 9.7, "centre_eV": -2.27, "lower_mark_eV": -3.5, "upper_mark_eV": -1.1}, "B 2p": {"electrons_per_atom": 2.4, "centre_eV": -4.08, "lower_mark_eV": -5.8, "upper_mark_eV": -1.2}}, "states_at_the_fermi_level_per_eV_per_atom": 0.47, "mean_states_per_eV_per_atom_in_ranges_from_the_fermi_level": {"−1.5 to 0 eV": 0.84, "−0.3 to 0 eV": 0.49, "0 to 0.3 eV": 0.47, "0 to 1.5 eV": 0.34}, "shares_at_the_fermi_level_percent": {"Rh 4d": 56, "Y 4d": 12, "B 2p": 11, "Cu 3d": 5, "the rest": 16}, "states_at_the_fermi_level_per_eV_per_atom_of_its_element": {"Y 4d": 0.28, "Rh 4d": 0.53, "Cu 3d": 0.24, "B 2p": 0.26}}, "ground_state": {"method": "r²SCAN", "program": "our DFT code", "energy_above_hull_meV_per_atom": 59, "magnetic_order": "none"}, "notes_on_the_results": {"notes": ["Within 1.5 eV of the Fermi level the density of states, per eV and atom and averaged over about 0.1 eV, is highest (1.80) at −1.35 eV. Within 1.5 eV of the Fermi level it is lowest (0.17) at +0.90 eV."]}, "run_times": {"this_property": ["Our DFT code, r²SCAN single point with density of states (20 atoms, 176 k-points, 1,029-point k-mesh for the density of states): 66 s on 16 vCPUs (Intel Xeon)."]}}